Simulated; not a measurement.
{"series": "Exchange of Me in AlMe2Z with H2O, in the gas", "what_changes": "the ligand Z, which stays", "about": "These values are gathered from the members' own records, and the series may have further members that aren't given here. A pair of members is compared in the methods that have both. The methods disagree on it if two put it in opposite orders, each by more than any stated margin, and it's otherwise too close to tell if one is within that margin. Signs are counted likewise. A percentage is null where the mean size is within the margin. Agreement between methods doesn't show that they're right.", "quantities": [{"quantity": "the reaction's enthalpy at 298 K, in kJ/mol", "methods_and_checks": ["Single points, in Gaussian bases, on PBE0-D3(BJ) structures, with shared vibrational and spin–orbit terms. CCSD(T) is in a triple-zeta basis, with MP2's correction to quadruple zeta. A member may never have been made. The check that follows covers only the members that are marked as within it. On 30 measured exchange enthalpies (nearly all the mean, per ligand, of replacing all of a centre's halides, methyls or hydrides with HF or water), ωB97M-V is off by a mean of 5 kJ/mol (11%), and passes the marks that were set beforehand."], "members": [{"member": "AlHMe2 (Z = H)", "ωB97M-V": -143.6, "PBE0-D3(BJ)": -137.4, "r²SCAN-D4": -148.2, "ωB97M(2)": -145.4, "CCSD(T)": -146.7}, {"member": "AlMe3 (Z = Me)", "ωB97M-V": -143.8, "PBE0-D3(BJ)": -137.7, "r²SCAN-D4": -148.4, "ωB97M(2)": -145.6, "CCSD(T)": -146.8}, {"member": "AlMe2Cl (Z = Cl)", "ωB97M-V": -137.1, "PBE0-D3(BJ)": -131.1, "r²SCAN-D4": -142.3, "ωB97M(2)": -138.9, "CCSD(T)": -140.8}, {"member": "AlMe2(OiPr) (Z = OiPr, isopropoxo)", "ωB97M-V": -137.3, "PBE0-D3(BJ)": -131.5, "r²SCAN-D4": -142.0, "ωB97M(2)": -138.1, "CCSD(T)": -140.3}], "agreement": {"margin": 4.0, "all methods": {"on_each_member's_sign": {"agree": 4, "disagree": 0}, "on_each_pair's_order": {"agree": 4, "disagree": 0, "too_close_to_tell": 2}}, "PBE0-D3(BJ) against ωB97M-V": {"on_each_member's_sign": {"agree": 4, "disagree": 0}, "on_each_pair's_order": {"agree": 4, "disagree": 0, "too_close_to_tell": 2}, "mean_difference": 6.03, "mean_absolute_difference_as_percent_of_the_mean_size": 4.3, "mean_absolute_difference_in_changes_between_members_as_percent_of_their_mean_size": 4.9}, "r²SCAN-D4 against ωB97M-V": {"on_each_member's_sign": {"agree": 4, "disagree": 0}, "on_each_pair's_order": {"agree": 4, "disagree": 0, "too_close_to_tell": 2}, "mean_difference": -4.77, "mean_absolute_difference_as_percent_of_the_mean_size": 3.4, "mean_absolute_difference_in_changes_between_members_as_percent_of_their_mean_size": 7.2}, "ωB97M(2) against ωB97M-V": {"on_each_member's_sign": {"agree": 4, "disagree": 0}, "on_each_pair's_order": {"agree": 4, "disagree": 0, "too_close_to_tell": 2}, "mean_difference": -1.55, "mean_absolute_difference_as_percent_of_the_mean_size": 1.1, "mean_absolute_difference_in_changes_between_members_as_percent_of_their_mean_size": 11.4}, "CCSD(T) against ωB97M-V": {"on_each_member's_sign": {"agree": 4, "disagree": 0}, "on_each_pair's_order": {"agree": 4, "disagree": 0, "too_close_to_tell": 2}, "mean_difference": -3.2, "mean_absolute_difference_as_percent_of_the_mean_size": 2.3, "mean_absolute_difference_in_changes_between_members_as_percent_of_their_mean_size": 8.3}}}, {"quantity": "the saddle point's enthalpy over the separate reactants at 298 K, in kJ/mol", "methods_and_checks": ["Single points, in Gaussian bases, on PBE0-D3(BJ) structures, with shared vibrational and spin–orbit terms. CCSD(T) is in a triple-zeta basis, with MP2's correction to quadruple zeta. A member may never have been made. The check that follows covers only the members that are marked as within it. A check on 9 measured activation energies (of β-hydride elimination from alkyls of B, Al and Ga, and of the decay of SiH4, Si2H6 and GeH4) missed its marks, as only 5 gave a saddle in PBE0. With ωB97M-V added for such saddles, 9 of the same cases give one, and ωB97M-V is off by a mean of 10 kJ/mol (6.3%), and most on Si2H6, whose saddle lies under its products. Its changes between like molecules are 83% off, and too few are clear for a verdict. Any complex of the two reactants isn't calculated here. Where a Lewis acid meets a base such as NH3 or H2O, the barrier from their complex can be higher by 100 kJ/mol or more."], "members": [{"member": "AlHMe2 (Z = H)", "note": "The saddle lies below the separate reactants, which first bind to each other.", "ωB97M-V": -12.1, "PBE0-D3(BJ)": -21.8, "r²SCAN-D4": -32.6, "ωB97M(2)": -8.1, "CCSD(T)": -8.9}, {"member": "AlMe3 (Z = Me)", "note": "The saddle lies below the separate reactants, which first bind to each other.", "ωB97M-V": -12.0, "PBE0-D3(BJ)": -21.2, "r²SCAN-D4": -31.8, "ωB97M(2)": -8.0, "CCSD(T)": -8.8}, {"member": "AlMe2Cl (Z = Cl)", "note": "The saddle lies below the separate reactants, which first bind to each other.", "ωB97M-V": -12.4, "PBE0-D3(BJ)": -21.9, "r²SCAN-D4": -32.6, "ωB97M(2)": -8.0, "CCSD(T)": -8.9}, {"member": "AlMe2(OiPr) (Z = OiPr, isopropoxo)", "note": "The saddle lies below the separate reactants, which first bind to each other.", "ωB97M-V": -5.9, "PBE0-D3(BJ)": -15.4, "r²SCAN-D4": -25.8, "ωB97M(2)": -0.9, "CCSD(T)": -2.4}], "agreement": {"margin": 4.0, "all methods": {"on_each_member's_sign": {"agree": 3, "disagree": 0, "too_close_to_tell": 1}, "on_each_pair's_order": {"agree": 3, "disagree": 0, "too_close_to_tell": 3}}, "PBE0-D3(BJ) against ωB97M-V": {"on_each_member's_sign": {"agree": 4, "disagree": 0}, "on_each_pair's_order": {"agree": 3, "disagree": 0, "too_close_to_tell": 3}, "mean_difference": -9.47, "mean_absolute_difference_as_percent_of_the_mean_size": 89.4, "mean_absolute_difference_in_changes_between_members_as_percent_of_their_mean_size": null}, "r²SCAN-D4 against ωB97M-V": {"on_each_member's_sign": {"agree": 4, "disagree": 0}, "on_each_pair's_order": {"agree": 3, "disagree": 0, "too_close_to_tell": 3}, "mean_difference": -20.1, "mean_absolute_difference_as_percent_of_the_mean_size": 189.6, "mean_absolute_difference_in_changes_between_members_as_percent_of_their_mean_size": null}, "ωB97M(2) against ωB97M-V": {"on_each_member's_sign": {"agree": 3, "disagree": 0, "too_close_to_tell": 1}, "on_each_pair's_order": {"agree": 3, "disagree": 0, "too_close_to_tell": 3}, "mean_difference": 4.35, "mean_absolute_difference_as_percent_of_the_mean_size": 41.0, "mean_absolute_difference_in_changes_between_members_as_percent_of_their_mean_size": null}, "CCSD(T) against ωB97M-V": {"on_each_member's_sign": {"agree": 3, "disagree": 0, "too_close_to_tell": 1}, "on_each_pair's_order": {"agree": 3, "disagree": 0, "too_close_to_tell": 3}, "mean_difference": 3.35, "mean_absolute_difference_as_percent_of_the_mean_size": 31.6, "mean_absolute_difference_in_changes_between_members_as_percent_of_their_mean_size": null}}}]}